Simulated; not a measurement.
{"formula": "NaAg2RhF6", "space_group": "R-3", "property": "orbital make-up of the electronic states", "method": {"name": "r²SCAN, with Löwdin's projections of the states", "program": "our DFT code", "known_error": "In our tests on 61 crystals, our DFT code and VASP agreed within 0.05 eV on a centre and 1 point on a share nine times in ten, but another choice of orbitals often changes a share by 10 to 60% of itself, and typically moves a centre by 0.1 eV, or by 0.3 for an early metal's d and 0.7 for a metal's p."}, "notes": ["Our DFT code projects the states on free atoms' orbitals, made orthogonal by Löwdin's method, and our own script averages over energy, so counts and shares are approximate.", "A shell's centre is the mean energy of the middle 80% of its filled states, over all its element's atoms, and its marks are the means around their 10% and 90% points. Its count includes its share of the bonds, so a formally empty shell has one too.", "What a shell has below the lowest energy that is counted, as in the 2s bands of N, O and F, is left out, so its count can be short.", "Energies are from the valence-band top, and states are counted down to −12 eV. A shell may have gaps between its marks, so its centre is a mean and needn't be a level. Weight in a distant band can pull a mark far out, and the centre too.", "The shares of the highest filled and the lowest empty state are means over any states that are degenerate with them. Those within 0.3 eV can differ, since a flatter band nearby can outweigh that state.", "The remaining notes are on the crystal's structure and ground state.", "r²SCAN puts Cu's and Ag's filled d levels too high, so such a compound's gap is typically 1 to 2 eV too narrow, and can close."], "caution": "Some of these results are doubtful; see the notes after them.", "values": {"filled_shells": {"Ag 4d": {"electrons_per_atom": 10.0, "centre_eV": -1.23, "lower_mark_eV": -2.6, "upper_mark_eV": -0.9}, "Rh 4d": {"electrons_per_atom": 7.1, "centre_eV": -1.9, "lower_mark_eV": -6.1, "upper_mark_eV": -0.1}, "F 2p": {"electrons_per_atom": 5.6, "centre_eV": -4.48, "lower_mark_eV": -5.9, "upper_mark_eV": -2.4}}, "shares_within_0.3_eV_of_the_valence_band_top_percent": {"Rh 4d": 67, "F 2p": 23, "Ag 4d": 8, "the rest": 2}, "shares_within_0.3_eV_of_the_conduction_band_bottom_percent": {"F 2p": 4, "Rh 4d": 1, "Ag 4d": 1, "the rest": 94}, "shares_of_the_highest_filled_state_percent": {"Rh 4d": 59, "F 2p": 26, "Ag 4d": 13, "the rest": 1}, "shares_of_the_lowest_empty_state_percent": {"F 2p": 2, "Ag 4d": 1, "the rest": 96}}, "structure": {"cell": {"a": 5.836, "c": 13.632}, "sites": [["Na", "3a", 0, 0, 0], ["Ag", "6c", 0, 0, 0.2528], ["Rh", "3b", 0, 0, 0.5], ["F", "18f", 0.0271, 0.4173, 0.2476]], "relaxed_in": "r²SCAN", "starting_structure": "a calculated one from the Alexandria database"}, "ground_state": {"method": "r²SCAN", "program": "our DFT code", "energy_above_hull_meV_per_atom": 0, "magnetic_order": "none"}, "notes_on_the_results": {"notes": ["The rest of the states lies in shells that aren't named, such as most elements' outer s, or in no orbital, as between the atoms. At the conduction-band bottom it is so large that the named shells are a poor description. Most metals' empty p shells aren't projected on, so their neighbours' counts and shares take in part of that weight."]}, "run_times": {"this_property": ["Our DFT code, r²SCAN single point with density of states (10 atoms, 6×6×6 k-mesh, 12×12×12 k-mesh for the density of states): 7 s on 16 vCPUs (AMD EPYC)."]}}